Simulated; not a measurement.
{"formula": "BiP3O9", "space_group": "P2_1/c", "property": "electric field gradients and quadrupole couplings", "method": {"name": "r²SCAN", "program": "dft", "known_error": "In our tests on 74 crystals, 83 quadrupole couplings of various elements lay typically 10% from the measured ones, and within 25% four times in five, though small ones can be far off."}, "notes": ["The gradients are for atoms at rest. Vzz is the tensor's principal value of largest size. A coupling is the size of eQVzz/h, for the isotope's tabulated quadrupole moment Q (Stone, IAEA, INDC(NDS)-0833, 2021, and for Bi arXiv:2503.19488). A site's number counts its element's sites in the structure's order. The gradients are calculated with harder PAW data than usual, which can change the gradients at elements other than Bi by about a tenth.", "Spin–orbit coupling is left out, which can move the gradients at and beside Bi. In our tests it moved some heavy elements' by next to nothing, and Bi's in Bi₂Se₃ by over half.", "The remaining notes are on the crystal's structure and ground state.", "With spin–orbit coupling a gap in r²SCAN is usually too narrow, so it needn't be nearer the real one than the gap without."], "caution": "The crystal's structure or ground state is in some doubt; see the notes after the results.", "values": {"sites": {"Bi": {"Vzz_1e21_V_per_m2": -17.0, "asymmetry": 0.71, "Vzz_axis": "at 15° to its shortest bond (to O)", "isotope": "209Bi", "quadrupole_coupling_size_MHz": 173, "highest_NQR_line_MHz": 27.6}, "P1": {"Vzz_1e21_V_per_m2": -6.06, "asymmetry": 0.71}, "P2": {"Vzz_1e21_V_per_m2": -7.53, "asymmetry": 0.6}, "P3": {"Vzz_1e21_V_per_m2": -7.8, "asymmetry": 0.55}, "O1": {"Vzz_1e21_V_per_m2": 9.23, "asymmetry": 0.42, "isotope": "17O", "quadrupole_coupling_size_MHz": 5.71, "highest_NQR_line_MHz": 1.66}, "O2": {"Vzz_1e21_V_per_m2": 14.2, "asymmetry": 0.3, "isotope": "17O", "quadrupole_coupling_size_MHz": 8.82, "highest_NQR_line_MHz": 2.6}, "O3": {"Vzz_1e21_V_per_m2": 13.9, "asymmetry": 0.39, "isotope": "17O", "quadrupole_coupling_size_MHz": 8.59, "highest_NQR_line_MHz": 2.51}, "O4": {"Vzz_1e21_V_per_m2": 9.61, "asymmetry": 0.22, "isotope": "17O", "quadrupole_coupling_size_MHz": 5.95, "highest_NQR_line_MHz": 1.77}, "O5": {"Vzz_1e21_V_per_m2": 10.0, "asymmetry": 0.19, "isotope": "17O", "quadrupole_coupling_size_MHz": 6.19, "highest_NQR_line_MHz": 1.84}, "O6": {"Vzz_1e21_V_per_m2": 9.33, "asymmetry": 0.14, "isotope": "17O", "quadrupole_coupling_size_MHz": 5.77, "highest_NQR_line_MHz": 1.72}, "O7": {"Vzz_1e21_V_per_m2": 9.5, "asymmetry": 0.11, "isotope": "17O", "quadrupole_coupling_size_MHz": 5.88, "highest_NQR_line_MHz": 1.76}, "O8": {"Vzz_1e21_V_per_m2": 9.97, "asymmetry": 0.11, "isotope": "17O", "quadrupole_coupling_size_MHz": 6.17, "highest_NQR_line_MHz": 1.85}, "O9": {"Vzz_1e21_V_per_m2": 13.6, "asymmetry": 0.36, "isotope": "17O", "quadrupole_coupling_size_MHz": 8.44, "highest_NQR_line_MHz": 2.47}}}, "structure": {"cell": {"a": 7.19, "b": 6.946, "c": 13.769, "beta": 93.43}, "sites": [["Bi", "4e", 0.242, 0.1366, 0.0677], ["P", "4e", 0.234, 0.6859, 0.3637], ["P", "4e", 0.2939, 0.1023, 0.3235], ["P", "4e", 0.2943, 0.6079, 0.1588], ["O", "4e", 0.0869, 0.6113, 0.4273], ["O", "4e", 0.189, 0.5946, 0.8428], ["O", "4e", 0.1978, 0.5866, 0.2602], ["O", "4e", 0.207, 0.0343, 0.5886], ["O", "4e", 0.2162, 0.1786, 0.228], ["O", "4e", 0.2838, 0.2312, 0.4083], ["O", "4e", 0.2981, 0.6863, 0.6307], ["O", "4e", 0.4299, 0.6596, 0.4032], ["O", "4e", 0.4991, 0.5302, 0.1898]], "relaxed_in": "r²SCAN", "starting_structure": "a measured one from the Crystallography Open Database"}, "ground_state": {"method": "r²SCAN", "program": "dft", "energy_above_hull_meV_per_atom": 0, "magnetic_order": "none"}, "notes_on_the_results": {"notes": ["By Löwdin's projections, Bi's p orbital along the axis of Vzz holds 0.46 electrons, and the two across it 0.42 each on average. These counts move charge from anions to cations, so they compare only between sites with like neighbours, and to about 0.03 electron. In our tests an imbalance of under 0.2 electron followed the gradient poorly.", "The remaining notes are on the crystal's structure and ground state.", "The ground state's band edges weren't searched for again with spin–orbit coupling, so its gap with that may be too wide.", "Without spin–orbit coupling, a wide gap in r²SCAN of an oxide of Bi is typically within about 10% of the measured edge of absorption."]}, "run_times": {"this_property": ["r²SCAN single point with electric field gradients (52 atoms, 64 k-points, 800 eV cutoff): 53 s on 16 vCPUs (AMD EPYC).", "r²SCAN single point (52 atoms, 64 k-points): 44 s on 16 vCPUs (AMD EPYC).", "Together these used 26 vCPU-minutes."]}}